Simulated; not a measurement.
{"formula": "K6Ge2O7", "space_group": "P2_1/c", "property": "orbital make-up of the electronic states", "method": {"name": "r²SCAN, with Löwdin's projections of the states", "program": "our DFT code", "known_error": "In our tests on 61 crystals, our DFT code and VASP agreed within 0.05 eV on a centre and 1 point on a share nine times in ten, but another choice of orbitals often changes a share by 10 to 60% of itself, and typically moves a centre by 0.1 eV, or by 0.3 for an early metal's d and 0.7 for a metal's p."}, "notes": ["Our DFT code projects the states on free atoms' orbitals, made orthogonal by Löwdin's method, and our own script averages over energy, so counts and shares are approximate.", "A shell's centre is the mean energy of the middle 80% of its filled states, over all its element's atoms, and its marks are the means around their 10% and 90% points. Its count includes its share of the bonds, so a formally empty shell has one too.", "What a shell has below the lowest energy that is counted, as in the 2s bands of N, O and F, is left out, so its count can be short.", "Energies are from the valence-band top, and states are counted down to −12 eV, or −17 for K 3p and Ge 4s. A shell may have gaps between its marks, so its centre is a mean and needn't be a level. Weight in a distant band can pull a mark far out, and the centre too.", "The shares of the highest filled and the lowest empty state are means over any states that are degenerate with them. Those within 0.3 eV can differ, since a flatter band nearby can outweigh that state.", "The remaining notes are on the crystal's structure and ground state.", "The gap in r²SCAN is typically 20 to 30% too narrow, by our tests."], "caution": "Some of these results are doubtful; see the notes after them.", "structure": {"cell": {"a": 6.528, "b": 9.082, "c": 11.119, "beta": 124.14}, "sites": [["K", "4e", 0.0964, 0.2107, 0.2201], ["K", "4e", 0.2932, 0.5266, 0.0442], ["K", "4e", 0.4539, 0.1494, 0.0761], ["Ge", "4e", 0.1852, 0.6426, 0.6315], ["O", "2a", 0, 0, 0], ["O", "4e", 0.0098, 0.2037, 0.4353], ["O", "4e", 0.2511, 0.5872, 0.8], ["O", "4e", 0.4508, 0.6632, 0.6301]], "relaxed_in": "r²SCAN", "starting_structure": "a calculated one from the Materials Project"}, "values": {"filled_shells": {"K 3p": {"electrons_per_atom": 6.0, "centre_eV": -12.01, "lower_mark_eV": -12.5, "upper_mark_eV": -11.6}, "Ge 4s": {"electrons_per_atom": 0.6, "centre_eV": -5.99, "lower_mark_eV": -9.4, "upper_mark_eV": -4.4}, "Ge 4p": {"electrons_per_atom": 1.0, "centre_eV": -2.85, "lower_mark_eV": -4.8, "upper_mark_eV": -1.5}, "O 2p": {"electrons_per_atom": 5.2, "centre_eV": -1.19, "lower_mark_eV": -3.9, "upper_mark_eV": -0.2}}, "shares_within_0.3_eV_of_the_valence_band_top_percent": {"O 2p": 97, "the rest": 3}, "shares_within_0.3_eV_of_the_conduction_band_bottom_percent": {"O 2p": 7, "Ge 4s": 4, "the rest": 90}, "shares_of_the_highest_filled_state_percent": {"O 2p": 97, "the rest": 3}, "shares_of_the_lowest_empty_state_percent": {"O 2p": 4, "Ge 4s": 3, "the rest": 92}}, "ground_state": {"method": "r²SCAN", "program": "our DFT code", "energy_above_hull_meV_per_atom": 0, "magnetic_order": "none"}, "notes_on_the_results": {"notes": ["The highest energy at which K 3p holds most of the states is −11.39 eV, and the next band begins 4.20 eV above that.", "The rest of the states lies in shells that aren't named, such as most elements' outer s, or in no orbital, as between the atoms. At the conduction-band bottom it is so large that the named shells are a poor description. Most metals' empty p shells aren't projected on, so their neighbours' counts and shares take in part of that weight.", "The remaining notes are on the crystal's structure and ground state.", "The crystal's relaxation began in space group Pc with 30 atoms in the primitive cell, and ended within 0.03 Å of the higher symmetry of space group P2_1/c."]}, "run_times": {"this_property": ["Our DFT code, r²SCAN single point with density of states (30 atoms, 36 k-points, 324-point k-mesh for the density of states): 5.5 min on 16 vCPUs (Intel Xeon)."]}}